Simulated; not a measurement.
{"formula": "Cs3Y2Br9", "space_group": "R-3c", "property": "spin–orbit splittings at the band edges", "method": {"name": "r²SCAN with spin–orbit coupling", "program": "dft", "known_error": "In our tests on 11 semiconductors with no atom heavier than tellurium, r²SCAN's split-off energies were typically 5% under the measured ones (in Carrier and Wei, arXiv:cond-mat/0403409), while its gaps are usually too narrow, and its spin splittings have had only one test against measurement (Sakano et al., arXiv:1205.3005)."}, "notes": ["The bands, and so the gap, were made self-consistent with spin–orbit coupling, with no atom moved.", "The crystal has an inversion, which with time reversal keeps every level twofold, so no band's spins are split.", "The remaining notes are on the crystal's structure and ground state.", "The gap of a halide in r²SCAN+rVV10 is typically 25 to 35% too narrow, by our tests."], "values": {"r²SCAN_gap_without_the_coupling_eV": 4.37, "r²SCAN_gap_with_the_coupling_eV": 4.34, "valence_top_at": "Γ", "conduction_bottom_at": "Γ", "valence_spin_splitting_meV": 0, "valence_spin_splitting_coefficient_α_eV_Å": 0, "conduction_spin_splitting_meV": 0, "conduction_spin_splitting_coefficient_α_eV_Å": 0}, "structure": {"cell": {"a": 13.521, "c": 19.125}, "sites": [["Cs", "18e", 0.3379, 0, 0.25], ["Y", "12c", 0, 0, 0.149], ["Br", "18e", 0.8408, 0, 0.25], ["Br", "36f", 0.0064, 0.1805, 0.4157]], "relaxed_in": "r²SCAN+rVV10", "starting_structure": "a measured one from the Crystallography Open Database"}, "ground_state": {"method": "r²SCAN+rVV10", "program": "dft", "energy_above_hull_meV_per_atom": 0, "magnetic_order": "none"}, "notes_on_the_results": {"notes": ["Without the coupling, neither edge is a threefold level that lies clear of the other bands, so no split-off energy is given."]}, "run_times": {"this_property": ["r²SCAN single point (28 atoms, 3×3×3 k-mesh): 25 s on 4 vCPUs (AMD EPYC).", "r²SCAN single point (28 atoms, 50 k-points): 14 s on 16 vCPUs (AMD EPYC).", "r²SCAN single point with band energies, 2 runs (28 atoms, 3×3×3 k-mesh): 10 s (bands at 3 k-points) and 18 s (bands at 24 k-points) on 16 vCPUs (AMD EPYC).", "r²SCAN+SOC single point with band energies (28 atoms, 3×3×3 k-mesh, with a search for the band edges over many further k-points): 32 s on 16 vCPUs (AMD EPYC).", "Together these used 21 vCPU-minutes."]}}